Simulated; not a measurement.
{"formula": "CsUO2(NO3)3", "space_group": "R-3c", "property": "lattice thermal conductivity", "of": {"temperature_K": 300}, "method": {"name": "the phonons' Boltzmann equation with three-phonon, four-phonon and isotope scattering, and wave-like tunnelling between branches, on forces from r²SCAN", "program": "The DFT code, phono3py 4.13 and FourPhonon 1.3, with our own scripts for the force constants", "known_error": "In our tests near 300 K, some in PBEsol, crystals that were too anharmonic for this method or had imaginary modes came out at 0.3 to 4 times the measured value."}, "notes": ["The crystal is taken as perfectly ordered, and any mixing of its elements on one kind of site, as in a solid solution, would usually lower the conductivity, and greatly if their masses differ widely.", "An element's sites are numbered in the order in which the structure lists them.", "Wavevectors q are in the reciprocal axes of the conventional cell.", "The vibrations are calculated without spin–orbit coupling, which can shift them with such heavy atoms.", "The remaining notes are on the crystal's structure and ground state.", "Where empty 5f levels set the gap, that in r²SCAN can be far narrower than a hybrid functional's, and we haven't tested it against measurement.", "With spin–orbit coupling a gap in r²SCAN is usually too narrow, so it needn't be nearer the real one than the gap without."], "caution": "Some of these results are doubtful; see the notes after them.", "structure": {"cell": {"a": 9.688, "c": 19.514}, "sites": [["Cs", "6b", 0, 0, 0], ["U", "6a", 0, 0, 0.25], ["N", "18e", 0.3012, 0, 0.25], ["O", "12c", 0, 0, 0.1595], ["O", "18e", 0.4262, 0, 0.25], ["O", "36f", 0.0384, 0.4999, 0.9123]], "relaxed_in": "r²SCAN", "starting_structure": "a calculated one from the Materials Project"}, "values": {"conductivity_W_per_m_K": null}, "ground_state": {"method": "r²SCAN", "program": "dft", "energy_above_hull_meV_per_atom": 0, "magnetic_order": "none"}, "notes_on_the_results": {"notes": ["The conductivity isn't settled, since the calculation gives its phonons a mean width of 39.7% of their frequencies, counting none as over 100%, which is too wide for the method, whose limit is 8%. That width may be the method's error, since the crystal has stiff bonds, with phonons up to 1572 cm⁻¹, and where such bonds swing, as in a molecular ion, this method can overstate four-phonon scattering. Without four-phonon scattering, whose calculated rates are unsure once they are so high, the mean width would be 7.8%. The fitted force constants give no imaginary phonon.", "The solution itself came to 0.70 W/(m K), as a mean over directions. That and the figures below may be far off, and count as no values. In our tests, crystals that were too anharmonic mostly came out at 0.4 to 0.9 times their measured conductivities, but CuI at 4 times. The force constants were fitted to the forces in 46 randomly displaced supercells, with Born charges found by perturbation theory with r²SCAN.", "By direction, the solution came to 0.87 W/(m K) in the plane of a and b, and 0.35 along c.", "The heat capacity is 1.64 MJ/(m³ K). In displacements as large as classical thermal motion's, the cubic forces are 15% of the harmonic ones. The strongest bonds set that figure, which says little of a loosely held atom. Over all the modes, most of which carry little heat, the phonons' widths are on average 39.7% of their frequencies, and would be 7.8% without four-phonon scattering. Four-phonon collisions make 46% of the scattering of those that carry the heat.", "Half of the heat is carried by phonons below 18 cm⁻¹, and nine tenths below 55, in a spectrum that reaches 1572 and whose widest gap runs from 274 to 711. Half is carried by free paths of over 2.5 nm, in modes that hold 0.68% of the heat capacity. Half is carried by phonons that are faster than 1.0 km/s, and half by those that live longer than 2.1 ps. These medians follow whichever modes still carry the heat, so more scattering can raise them. Those figures are of the mean over directions. In the worst one, half of the heat is carried by modes that hold 0.35% of the heat capacity, and the carriers' velocities have a median component that way of 1.00 km/s, and their lifetimes a median of 2.3 ps. In the best, those are 0.62%, 0.59 km/s and 1.7 ps.", "By frequency, in steps of 25 cm⁻¹ from zero, the shares of the heat are 70, 18, 4, 1, 0, 1, 0, 0, 0 and 0%, with 5% above 250. By branch, counted from the lowest at each wavevector, the first 6 carry 28, 18, 28, 3, 5 and 3%, and the other 90 together 17%.", "These are the 8 modes with the largest shares of the heat on this mesh of 225 wavevectors, each with its number of equivalent wavevectors, its frequency, speed and lifetime, and their joint share: branch 3 at q = (0, 0, 1/3), ×2, 15 cm⁻¹, 2.6 km/s, 7.2 ps, 7.1%; branch 3 at q = (0, 1/5, 1/3), ×6, 19 cm⁻¹, 2.1 km/s, 2.5 ps, 5.4%; branch 3 at q = (1/5, 0, 0), ×6, 14 cm⁻¹, 1.6 km/s, 3.2 ps, 5.1%; branch 1 at q = (1/5, 0, 1/3), ×6, 6 cm⁻¹, 1.0 km/s, 7.4 ps, 3.7%; branch 3 at q = (1/5, 0, 1/3), ×6, 20 cm⁻¹, 2.0 km/s, 1.7 ps, 3.5%; branch 1 at q = (0, 1/5, 1/3), ×6, 8 cm⁻¹, 1.0 km/s, 5.2 ps, 2.9%; branch 1 at q = (0, 0, 1/3), ×2, 6 cm⁻¹, 1.0 km/s, 18 ps, 2.8%; branch 2 at q = (0, 0, 1/3), ×2, 6 cm⁻¹, 1.0 km/s, 18 ps, 2.8%. The modes nearest Γ also stand for the longer waves that the mesh misses, so their shares, and those of the lowest frequencies, depend on the mesh. The four-phonon rates are sampled at random, so the lifetime and share of a mode that is scattered mostly that way can be far off.", "It would be 14% higher without four-phonon scattering, the same with one isotope of each element, and the same by relaxation times, which treat every collision as resisting the flow. Tunnelling between modes gives 91% of it, or 0.63 W/(m K), which is left out of the shares of the heat above. In grains of 100 nm, whose walls scatter every phonon, it is 0.69 W/(m K), or 99% as much. That includes 0.63 W/(m K) of tunnelling, which was calculated again with the walls' scattering added to the modes' widths. Of the heat in those grains, tunnelling aside, half is carried below 18 cm⁻¹ and nine tenths below 57, and the lowest three branches carry 72%. With tunnelling, the conductivity within such a grain is 0.87 W/(m K) along a, 0.87 along b and 0.35 along c. Tunnelling isn't calculated again for the mean values without four-phonon scattering and with one isotope of each element, but is held at 0.63 W/(m K).", "By the fitted force constants, the lowest optical mode at Γ is 32 cm⁻¹, moving the atoms mostly perpendicular to c, with 59% of its kinetic energy on U and 34% on O (19% on O3); and the lowest mode of the waves that double the cell, at q = (1/2, 0, 1/2), is 17 cm⁻¹, moving the atoms mostly perpendicular to c, with 49% of its kinetic energy on U and 34% on O (19% on O3). Under 40 cm⁻¹ the fit can be off by tens of cm⁻¹, and can hide a weak instability. A mode can be low because its atoms are heavy, so these shares needn't show which atom is held most loosely.", "At 300 K its phonons are strongly damped. Heat then also shifts their frequencies, which is left out, and can change the value by a third or more. The widths and the four-phonon share may be too high, and the conductivity too low, since the crystal has stiff bonds, with phonons up to 1572 cm⁻¹, and where such bonds swing, as in a molecular ion, this method can overstate four-phonon scattering.", "In its harmonic spectrum, by frozen waves, a mode at Γ or on the zone's boundary is too soft, beside the calculation's noise, to be sure of its frequency or that it's real."]}, "run_times": {"this_property": ["Drawing of randomly displaced supercells: 3 s on 4 vCPUs (AMD EPYC).", "r²SCAN single point, 50 runs: from 31 s (96 atoms, 2 k-points) to 4.3 min (160 atoms, 4 k-points) on 16 vCPUs, summing to 83 min.", "r²SCAN DFPT permittivity and Born charges with their ground state (32 atoms, 3×3×3 k-mesh): 2.0 min on 16 vCPUs (AMD EPYC).", "phono3py and FourPhonon, phonon Boltzmann transport with three-phonon scattering and randomly sampled four-phonon processes, after a fit of force constants to given forces (32 atoms, 225 three-phonon q-points): 5.0 min on 16 vCPUs (AMD EPYC).", "Together these used 24 vCPU-hours."]}}